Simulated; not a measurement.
{"material": "amorphous Si₅₈La₁₆Ti₁₅B₁₁ oxide", "nominal_atomic_percent": {"B": 3.84, "La": 5.58, "O": 65.1, "Si": 20.24, "Ti": 5.24}, "how_its_cells_were_made": "The learned potential PET-MAD-S 1.6 cooled 6 melts of about 100 atoms (starting temperature 4000 to 4200 K) at 110 to 120 K/ps, with its pressure corrected to DFT's, to 45% of their starting temperature, and then to 300 K in a few ps. VASP, in r²SCAN+rVV10 without spin, then relaxed each glass's atoms and volume at 0 K. Springs kept the hot anions from pairing. So fast a quench leaves more disorder than a real glass has, and the composition may really crystallise or unmix.", "cell": "Number 3 of 6. One cell's values scatter about the glass's.", "atoms_in_the_cell": {"B": 3, "La": 5, "O": 64, "Si": 20, "Ti": 6}, "structure": {"method": "A learned potential's quench, last relaxed in r²SCAN+rVV10 by our DFT code.", "cubic_cell_side_angstrom": 11.239, "positions_angstrom": {"B": [[4.05, 3.73, 3.74], [9.89, 5.68, 8.65], [3.41, 1.36, 3.93]], "La": [[9.02, 6.57, 3.21], [9.7, 1.75, 4.6], [6.63, 8.3, 0.36], [1.32, 3.94, 9.36], [4.2, 2.77, 0.51]], "O": [[1.45, 4.43, 3.01], [8.94, 6.66, 8.46], [9.2, 0.72, 0.1], [8.94, 7.74, 5.09], [2.08, 4.14, 0.47], [7.22, 10.94, 8.8], [7.22, 5.34, 3.85], [4.84, 0.78, 8.9], [0.07, 1.71, 8.69], [11.06, 8.54, 10.78], [8.72, 2.82, 6.21], [1.54, 4.7, 6.81], [3.1, 2.53, 7.54], [5.5, 9.79, 10.41], [5.37, 7.16, 3.37], [2.82, 7.31, 10.26], [3.85, 0.16, 3.51], [8.31, 4.04, 1.13], [0.44, 7.22, 6.86], [3.08, 8.5, 3.56], [1.69, 6.62, 1.42], [2.69, 1.52, 5.04], [4.74, 4.58, 2.91], [10.77, 5.91, 9.66], [8.41, 8.84, 9.92], [0.57, 2.98, 5.05], [2.82, 2.07, 10.01], [6.38, 7.33, 7.35], [8.44, 10.35, 4.92], [8.63, 9.28, 7.32], [7.26, 4.58, 7.77], [3.79, 7.32, 7.9], [10.92, 10.37, 1.52], [6.02, 3.82, 11.06], [2.02, 9.15, 5.91], [7.76, 5.81, 10.42], [8.88, 0.17, 2.72], [5.1, 9.55, 2.17], [7.8, 8.94, 2.6], [10.58, 1.8, 2.07], [0.9, 10.99, 10.6], [9.8, 11.01, 8.93], [0.55, 9.44, 8.16], [5.15, 9.67, 7.79], [0.05, 5.64, 4.84], [2.35, 0.15, 8.18], [3.34, 4.99, 9.23], [8.47, 2.49, 8.84], [4.07, 7.54, 1.23], [9.06, 7.28, 0.85], [2.45, 6.65, 5.27], [10.92, 5.08, 1.27], [10.01, 3.9, 3.42], [1.98, 9.12, 0.84], [5.17, 0.85, 1.28], [3.8, 2.49, 3.16], [10.73, 9.55, 5.78], [9.91, 4.5, 7.94], [4.54, 8.34, 5.67], [10.5, 3.02, 10.8], [3.67, 4.0, 5.01], [6.48, 5.9, 1.43], [5.46, 6.62, 9.74], [6.48, 11.2, 3.48]], "Si": [[3.88, 6.48, 9.3], [5.15, 11.15, 2.54], [9.93, 0.42, 1.49], [2.59, 7.64, 0.56], [4.37, 8.21, 2.68], [7.12, 4.83, 0.3], [0.58, 9.72, 0.32], [0.22, 4.22, 4.06], [5.0, 8.18, 7.22], [8.53, 10.0, 8.75], [5.95, 5.69, 2.99], [3.03, 8.16, 5.15], [9.13, 9.13, 5.8], [7.83, 10.31, 3.39], [1.15, 6.05, 6.01], [3.33, 1.34, 8.67], [8.55, 3.58, 7.62], [5.64, 10.59, 9.03], [1.3, 5.06, 1.49], [0.64, 8.84, 6.69]], "Ti": [[9.67, 7.4, 10.47], [0.68, 11.13, 8.83], [7.06, 6.17, 8.59], [10.01, 3.48, 1.24], [2.4, 3.1, 5.99], [9.74, 1.62, 9.73]]}}, "density": {"method": "The volume that VASP's r²SCAN+rVV10 gave after the learned potential's quench.", "known_error": "It was 4% from the measured density (root mean square) in 45 oxide glasses and dense films.", "g_per_cm3": 3.04}, "thermal_conductivity": {"method": "Calculated by the harmonic theory of Allen and Feldman, in r²SCAN+rVV10 without spin, by our plane-wave PAW DFT code. That relaxed the cell's atoms again at its volume, to 0.003 eV/Å, and found its force constants by perturbation theory, at 500 eV and Γ. They were interpolated to 4×4×4 wavevectors, with the long-ranged forces of the Born charges. A mode's diffusivity sums its couplings to the others by the heat flux, and we gave that sum's delta function a Gaussian's standard deviation of 1.4 meV, which is four spacings of the lower half of the modes. The modes have Bose–Einstein statistics, and the structure is frozen at every temperature. Anharmonicity, the long free paths of sound waves, any electrons' heat and a film's interfaces are left out.", "known_error": "It usually reads low, and it failed its check on films. For about 55 bulk oxide glasses at room temperature, it gave a median 0.8 of the measured value, and 0.65 to 1.1 for eight in ten. About a quarter of those were measured as diffusivities, which we multiplied by our own heat capacities. For 19 oxide and nitride films the median was 0.8 too, but that range was 0.5 to 1.6, and it predicted the changes between one laboratory's films no better than assuming none. In–Zn and In–Ga–Zn oxides read 0.45 to 0.75, and no oxide of Hf or Zr could be checked. Other temperatures are nearly unchecked, and the cold values can be much lower still, as Si₃N₄'s was at 100 K.", "at_300_k_w_per_m_k": 0.669, "along_x_y_and_z_at_300_k_w_per_m_k": [0.681, 0.709, 0.617], "by_temperature_w_per_m_k": {"100 K": 0.36, "150 K": 0.479, "200 K": 0.561, "250 K": 0.622, "300 K": 0.669, "400 K": 0.735, "500 K": 0.776, "600 K": 0.804}}, "dielectric_response": {"method": "Perturbation theory in r²SCAN+rVV10 by our DFT code, on a shifted 2×2×2 mesh, with the ions' part from the harmonic modes at Γ. One soft mode can dominate that part in a cell.", "known_error": "These weren't themselves checked against measurements. In 356 oxide cells both constants were a median 2% above those of a method in VASP, whose static constant erred by about 25% against measured oxides. That one was 1.6 to 1.8 times too high for five of nine films with much La or Zr, and only 0.4 to 0.6 of the four highest measured constants, those of Nb₂O₅, SrTa₂O₆, LaLuO₃ and a bismuth borate.", "electronic_dielectric_constant": 2.77, "static_dielectric_constant": 7.35, "mean_born_charges_e": {"B": 2.26, "La": 3.93, "O": -1.84, "Si": 3.39, "Ti": 3.95}}, "run_times": ["r²SCAN+rVV10 relaxation, perturbation theory with a field and Allen–Feldman sums in our DFT code (98 atoms): 447 s on 16 vCPUs (AMD EPYC)."]}